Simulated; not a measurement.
{"formula": "Pd4Cu2Ag", "space_group": "R-3m", "property": "plasma frequency and Fermi velocity", "method": {"name": "r²SCAN", "program": "The DFT code and BoltzTraP2 26.3.1", "known_error": "In our tests on 28 metals, its plasma frequencies missed the measured ones by 13% in the median and were mostly too high, most of all in the magnets Fe and FeSn, at 1.7 and 2.6 times the measured."}, "notes": ["BoltzTraP2 interpolated the bands from 256 irreducible k-points. The sums over the Fermi surface are at 300 K, without spin–orbit coupling. The plasma frequency is Drude's, unscreened. All electrons are taken to have one mean free path λ, which isn't calculated. Correlations that make electrons heavier are left out."], "values": {"plasma_frequency_eV": 5.97, "rms_fermi_velocity_1e5_m_per_s": 5.35, "resistivity_times_mean_free_path_1e-16_ohm_m2": 8.55, "lowest_plasma_frequency_eV": 4.65, "highest_plasma_frequency_eV": 6.53, "resistivity_times_mean_free_path_along_best_axis_1e-16_ohm_m2": 6.79, "resistivity_times_mean_free_path_along_worst_axis_1e-16_ohm_m2": 17.8}, "structure": {"cell": {"a": 2.749, "c": 46.128}, "sites": [["Pd", "6c", 0, 0, 0.192], ["Pd", "6c", 0, 0, 0.3849], ["Cu", "6c", 0, 0, 0.0965], ["Ag", "3a", 0, 0, 0]], "relaxed_in": "r²SCAN", "starting_structure": "a calculated one from the Alexandria database"}, "ground_state": {"method": "r²SCAN", "program": "dft", "energy_above_hull_meV_per_atom": 39, "magnetic_order": "none"}, "notes_on_the_results": {"notes": ["The plasma frequency is 6.53 eV in the ab plane and 4.65 along c, with a root mean square of 5.97. On their own k-mesh, these sums have 0.69 states per eV and atom at the Fermi level.", "The resistivity times λ is 6.79 × 10⁻¹⁶ Ω m² in the ab plane and 17.8 along c, with a harmonic mean of 8.55."]}, "run_times": {"this_property": ["r²SCAN single point with band energies, 2 runs (7 atoms, 484 k-points): 14 s (bands at 80 k-points) and 24 s (bands at 256 k-points) on 4 vCPUs (AMD EPYC).", "r²SCAN single point with band energies (7 atoms, 484 k-points, bands at 320 k-points): 11 s on 16 vCPUs (AMD EPYC).", "BoltzTraP2, band interpolation and Boltzmann transport, 2 runs (7 atoms, 13 bands): 19 s (80 irreducible k-points) and 19 s (256 irreducible k-points) on 4 vCPUs (AMD EPYC).", "Together these used 8.0 vCPU-minutes."]}}